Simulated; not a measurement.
{"formula": "CoSb3", "space_group": "Im-3", "property": "the optical frequencies, with the atoms that move in each", "method": {"name": "lattice dynamics at Γ, starting from the crystal as relaxed in PBE+U (U = 3.32 eV on Co)", "program": "our DFT code", "run_in": "PBE+U", "as_run": ["Our DFT code calculated the vibrations at Γ by perturbation theory in PBE+U, for the relaxed crystal."], "in_general": "The harmonic frequencies at the zone centre of the primitive cell are calculated in the ground state's own method and magnetic order, for a metal or an insulator. They leave out the longitudinal shift, anharmonicity and the rest of the zone, so they can't show that a crystal is stable. Against 15 or more crystals' measurements, r²SCAN's and HSE06's highest frequency was typically 2 or 3% off, more if soft. Our DFT code gives the force constants, or VASP the forces on displaced atoms, from which our own scripts take them. The scripts impose the crystal's symmetry and the acoustic sum rule, and find the modes."}, "notes": ["Our DFT code calculated the vibrations at Γ by perturbation theory in PBE+U, for the relaxed crystal."], "values": {"lowest_optical_vibration_at_Γ_in_cm⁻¹": 77, "highest_vibration_at_Γ_without_the_longitudinal_shift_in_cm⁻¹": 261}, "structure": {"cell": {"a": 9.112}, "sites": [["Co", "8c", 0.25, 0.25, 0.25], ["Sb", "24g", 0, 0.1589, 0.3342]], "relaxed_in": "PBE+U (U = 3.32 eV on Co)", "starting_structure": "a measured one from the Crystallography Open Database"}, "notes_on_the_results": {"notes": ["Optical vibrations at Γ in cm⁻¹, each with the element that has the largest share of its kinetic energy: 77 (×3, 98% Sb), 81 (×3, 100% Sb), 105 (×3, 100% Sb), 108 (79% Sb), 113 (×3, 90% Sb), 125 (×2, 79% Sb), 130 (×2, 100% Sb), 138 (×3, 96% Sb), 144 (100% Sb), 146 (×3, 100% Sb), 167 (×3, 90% Sb), 170 (×3, 100% Sb), 171 (100% Sb), 178 (×2, 100% Sb), 235 (×3, 87% Co), 244 (79% Co), 244 (×3, 89% Co), 256 (×2, 79% Co), 261 (×3, 84% Co). In a polar crystal these are the transverse frequencies.", "Each element's frequency in cm⁻¹, if one of its atoms moved in every primitive cell, all in step, with the other atoms held, as a root mean square over sites and directions: Co 233 and Sb 137. The root mean square of all the frequencies at Γ, with the three acoustic ones as zero, is 166 cm⁻¹."]}, "run_times": {"this_calculation": ["Our DFT code, PBE+U DFPT Γ-point phonons with their ground state (16 atoms, 5×5×5 k-mesh): 6.6 min on 16 vCPUs (Intel Xeon)."]}}